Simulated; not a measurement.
{"material": "amorphous SiO₂/largely crystalline HfO₂ with an oxide layer of 50% Ag and 50% V", "family": "dipole layers between amorphous silica and largely crystalline hafnia", "design": {"dopant": "Ag", "codopant": "V", "share": 50}, "added_cations_1e14_per_cm2": {"Ag": 3.63, "V": 3.63}, "method": "Learned potentials made this structure. NEP89 quenched the two films, and PET-MAD relaxed them, and then, with every mass set to 25 u, melted the middle of the stack at 5000 K, held it at 3200 K for 4.5 ps, cooled it to 1400 K in 9 ps and then to 100 K, and relaxed it. r²SCAN at 500 eV (PAW, Γ point, dipole correction) then relaxed it for up to 12 steps, towards 0.12 eV/Å. Atoms tagged 0 stayed where the potentials put them, and those tagged 2 moved as one body. The undoped stacks' and crystalline oxides' values were calculated beforehand in the DFT code, with the same PAW files. A threshold shift is the vacuum step of a blank, which is the same stack with a layer of HfO₂, less this stack's.", "check_against_measurements": "This method missed its check: for six elements, differences between mean shifts were 0.32 V off, where 0.25 was allowed and predicting no change gives 0.44. That supports a large change's direction, and not its size. The other quantities are unchecked. No measured shift was compared for Ag. No measured shift was compared for V.", "limits": "There is no silicon channel, gate metal or fixed charge, and the layer was put at the interface by hand. The potentials have no explicit long-range electrostatics. PET-MAD's energies favour large dipoles more than r²SCAN's do, so it probably exaggerates differences between layers. The slab's free faces can set its gap. The melt's height is fixed by an assumed volume for each oxide, which the added thickness mostly repeats.", "note": "This is one small glass. Its step scatters from glass to glass by 0.6 to 1.2 V, depending on the layer, so only the mean of many is a prediction. A state's shares are as the DFT code divides it among the atoms, and another division would give other shares.", "zero_of_the_shifts": "The blank only adds HfO₂ to HfO₂, which should shift nothing, yet its vacuum step lies 0.26 ± 0.05 V from that of the stack with no layer, for an unknown cause. So the zero of these shifts is unsure by about that much, and those from the blank were mostly more negative than the measured ones.", "threshold_shift_of_all_cells_V": {"mean": -0.588, "standard_error": 0.077, "cells": 123, "mean_from_the_stack_with_no_layer": -0.32}, "r2SCAN": {"vacuum_step_hafnia_less_silica_eV": -0.419, "slab_gap_eV": 1.614, "highest_filled_state_shares": {"O": 0.39, "Si": 0.01, "Hf": 0.01, "Ag": 0.57, "V": 0.03}, "lowest_empty_state_shares": {"O": 0.22, "Si": 0.0, "Hf": 0.01, "Ag": 0.01, "V": 0.77}, "threshold_shift_V": -1.436, "largest_force_left_eV_per_angstrom": 0.059, "dopants": {"Ag": {"effective_coordination_number": 2.66, "oxygen_bond_angstrom": 2.269, "share_of_its_oxygens_on_Si": 0.5, "share_of_its_oxygens_on_Hf": 0.25}, "V": {"effective_coordination_number": 4.1, "oxygen_bond_angstrom": 1.738, "share_of_its_oxygens_on_Si": 0.19, "share_of_its_oxygens_on_Hf": 0.56}}, "Si_O_Si_bridges": 45, "oxygens_on_one_Si": 6, "O_O_bonds": 0}, "structure_from_the_learned_potentials": {"cell_angstrom": [10.5, 10.5, 29.0], "elements": "O O O O O O O O O O Si O O Si O Si O Si Si Si O O Si O Si Si O O O O O O O O O Si Si Si Si O O O O Si Si Si Si O O O O O O Si O Si Si Si O Si Si O O O Si O O O O O O O Hf O O Hf O O O Hf Hf O Hf O Hf Hf Hf Hf O Hf O O Hf O O O Hf Hf Hf O O O O O O O O O O O O Hf Hf O Hf Hf O O O Hf O O Hf O O O O O Hf O O O O O O Hf O O Hf O O O O Hf O Ag O V O O V O O V Ag O Ag V O Ag O O O O", "tags": "00000010100110011001011100111000000101111111001101010010101110101011111111121122221111221121212211222221111222121122121111112121212212212211222211111111111111111111", "positions_angstrom": [[5.554, 1.892, 6.096], [6.562, 4.452, 5.587], [10.26, 9.547, 7.533], [0.335, 1.472, 8.652], [4.855, 10.169, 7.46], [3.696, 0.195, 5.119], [8.51, 4.495, 12.132], [0.95, 10.071, 5.206], [1.218, 8.618, 12.097], [6.982, 8.707, 7.561], [5.445, 3.518, 6.39], [9.88, 2.347, 18.406], [4.389, 1.82, 11.666], [2.313, 3.588, 6.023], [0.058, 5.784, 7.798], [4.978, 6.675, 9.826], [3.316, 9.471, 10.758], [0.138, 5.9, 6.184], [1.889, 1.726, 8.255], [4.864, 9.211, 11.1], [4.656, 7.613, 8.365], [4.103, 5.43, 10.357], [0.714, 7.126, 11.722], [10.115, 4.386, 10.081], [2.177, 0.62, 5.58], [10.296, 10.442, 8.862], [7.718, 3.69, 9.7], [1.887, 0.846, 11.801], [9.272, 2.115, 11.236], [8.821, 9.131, 5.502], [3.919, 3.954, 5.932], [5.776, 3.847, 7.98], [0.394, 7.495, 5.834], [2.238, 0.575, 7.188], [6.264, 9.827, 5.32], [5.725, 1.143, 12.26], [7.304, 8.705, 5.948], [2.89, 1.977, 11.136], [0.36, 5.593, 9.328], [9.925, 6.708, 12.604], [8.831, 0.102, 9.556], [6.426, 5.968, 9.728], [5.055, 7.609, 11.168], [2.626, 5.012, 10.834], [7.601, 5.665, 6.03], [6.919, 4.729, 8.784], [8.419, 0.699, 11.055], [5.372, 10.024, 12.394], [7.612, 5.646, 7.652], [1.94, 6.064, 11.88], [9.173, 5.46, 5.583], [8.671, 10.011, 12.084], [2.057, 3.175, 7.571], [10.387, 9.056, 5.99], [0.868, 9.773, 9.864], [5.102, 0.3, 5.976], [8.676, 6.372, 15.8], [5.566, 8.991, 8.326], [1.9, 5.196, 9.414], [1.793, 9.833, 11.174], [8.896, 3.632, 10.813], [7.103, 7.134, 5.493], [8.08, 5.93, 14.302], [1.957, 2.213, 5.157], [9.224, 5.387, 13.289], [1.336, 4.87, 5.673], [5.807, 9.572, 9.812], [3.291, 9.426, 18.211], [2.477, 3.52, 11.433], [0.131, 6.985, 10.176], [2.857, 1.695, 9.54], [6.888, 1.266, 11.145], [4.956, 2.925, 18.424], [1.17, 9.789, 19.517], [8.334, 7.022, 20.209], [1.345, 7.274, 22.348], [6.735, 1.867, 18.301], [8.529, 4.586, 19.492], [8.344, 5.908, 23.824], [10.095, 4.609, 23.453], [4.847, 2.025, 22.351], [4.847, 5.905, 23.82], [10.089, 5.87, 19.768], [8.304, 1.708, 20.328], [1.362, 2.825, 18.244], [8.245, 8.356, 18.432], [6.593, 9.858, 23.45], [6.598, 4.612, 23.451], [8.608, 5.107, 16.779], [6.664, 0.464, 19.779], [6.593, 8.385, 22.058], [10.257, 6.58, 15.366], [1.344, 2.023, 22.352], [1.464, 7.008, 20.184], [1.344, 8.714, 23.873], [8.343, 0.656, 23.828], [4.942, 8.362, 18.784], [9.934, 0.624, 19.684], [10.093, 9.859, 23.451], [3.096, 3.134, 22.067], [10.095, 3.135, 22.065], [8.342, 8.714, 23.87], [4.848, 3.465, 23.878], [3.357, 6.915, 18.285], [5.089, 2.339, 16.297], [4.838, 6.958, 20.284], [6.39, 4.356, 18.072], [4.841, 0.656, 23.823], [10.095, 8.385, 22.061], [3.095, 8.386, 22.061], [3.15, 1.852, 18.359], [8.344, 7.273, 22.346], [3.114, 5.56, 19.788], [1.107, 9.055, 16.498], [4.844, 7.273, 22.346], [3.096, 4.609, 23.453], [1.302, 1.765, 20.13], [1.346, 5.904, 23.821], [9.477, 10.152, 17.752], [6.624, 5.58, 19.704], [8.123, 7.804, 16.294], [9.966, 0.194, 14.917], [1.576, 8.191, 18.274], [1.27, 4.569, 19.395], [8.346, 3.466, 23.878], [10.111, 7.347, 18.374], [10.092, 5.856, 21.866], [10.389, 4.465, 13.997], [8.345, 2.022, 22.353], [4.905, 1.748, 20.168], [1.344, 3.463, 23.881], [3.087, 0.607, 21.866], [4.602, 6.635, 16.0], [3.095, 5.858, 21.867], [10.09, 0.607, 21.868], [3.05, 0.349, 19.72], [4.844, 8.713, 23.874], [6.592, 0.607, 21.867], [8.165, 3.375, 17.763], [4.846, 9.756, 20.184], [1.342, 0.654, 23.825], [6.596, 5.857, 21.863], [6.598, 3.136, 22.064], [3.093, 9.86, 23.451], [6.113, 1.846, 13.641], [8.248, 8.119, 10.943], [6.572, 7.069, 18.39], [3.319, 5.77, 16.566], [0.658, 4.024, 16.613], [6.516, 9.558, 18.232], [6.35, 1.649, 15.431], [2.568, 5.04, 15.028], [7.847, 2.447, 15.884], [0.144, 10.459, 16.432], [8.257, 9.328, 14.241], [1.701, 6.455, 16.72], [5.746, 8.443, 15.772], [0.885, 5.197, 15.47], [4.768, 4.421, 19.937], [9.696, 2.303, 14.355], [6.434, 10.491, 15.559], [3.415, 4.381, 17.687], [8.406, 9.72, 19.951], [1.114, 1.288, 16.819]]}, "structure_after_r2SCAN": {"cell_angstrom": [10.5, 10.5, 29.0], "elements": "O O O O O O O O O O Si O O Si O Si O Si Si Si O O Si O Si Si O O O O O O O O O Si Si Si Si O O O O Si Si Si Si O O O O O O Si O Si Si Si O Si Si O O O Si O O O O O O O Hf O O Hf O O O Hf Hf O Hf O Hf Hf Hf Hf O Hf O O Hf O O O Hf Hf Hf O O O O O O O O O O O O Hf Hf O Hf Hf O O O Hf O O Hf O O O O O Hf O O O O O O Hf O O Hf O O O O Hf O Ag O V O O V O O V Ag O Ag V O Ag O O O O", "tags": "00000010100110011001011100111000000101111111001101010010101110101011111111121122221111221121212211222221111222121122121111112121212212212211222211111111111111111111", "positions_angstrom": [[5.554, 1.892, 6.096], [6.562, 4.452, 5.587], [10.26, 9.547, 7.533], [0.335, 1.472, 8.652], [4.855, 10.169, 7.46], [3.696, 0.195, 5.119], [8.493, 4.458, 12.142], [0.95, 10.071, 5.206], [1.164, 8.637, 12.098], [6.982, 8.707, 7.561], [5.445, 3.518, 6.39], [10.024, 2.32, 18.323], [4.417, 1.816, 11.628], [2.313, 3.588, 6.023], [0.058, 5.784, 7.798], [4.996, 6.689, 9.839], [3.315, 9.408, 10.816], [0.138, 5.9, 6.184], [1.889, 1.726, 8.255], [4.884, 9.227, 11.101], [4.656, 7.613, 8.365], [4.082, 5.497, 10.404], [0.702, 7.14, 11.686], [10.109, 4.445, 10.107], [2.177, 0.62, 5.58], [10.296, 10.442, 8.862], [7.737, 3.69, 9.678], [1.917, 0.844, 11.806], [9.31, 2.132, 11.195], [8.821, 9.131, 5.502], [3.919, 3.954, 5.932], [5.776, 3.847, 7.98], [0.394, 7.495, 5.834], [2.238, 0.575, 7.188], [6.264, 9.827, 5.32], [5.768, 1.165, 12.216], [7.304, 8.705, 5.948], [2.907, 1.979, 11.132], [0.386, 5.613, 9.326], [9.89, 6.682, 12.526], [8.855, 0.077, 9.59], [6.406, 5.932, 9.731], [5.174, 7.637, 11.173], [2.619, 5.019, 10.852], [7.601, 5.665, 6.03], [6.919, 4.729, 8.784], [8.452, 0.721, 11.057], [5.418, 10.047, 12.382], [7.612, 5.646, 7.652], [1.916, 6.069, 11.888], [9.173, 5.46, 5.583], [8.714, 10.148, 12.198], [2.057, 3.175, 7.571], [10.387, 9.056, 5.99], [0.917, 9.798, 9.837], [5.102, 0.3, 5.976], [8.82, 6.381, 15.752], [5.566, 8.991, 8.326], [1.91, 5.148, 9.416], [1.791, 9.832, 11.18], [8.903, 3.644, 10.801], [7.103, 7.134, 5.493], [8.15, 5.927, 14.293], [1.957, 2.213, 5.157], [9.265, 5.341, 13.266], [1.336, 4.87, 5.673], [5.767, 9.622, 9.791], [3.432, 9.44, 18.159], [2.506, 3.521, 11.45], [0.216, 7.025, 10.127], [2.859, 1.697, 9.537], [6.915, 1.271, 11.087], [5.12, 2.928, 18.346], [1.318, 9.769, 19.472], [8.483, 6.992, 20.139], [1.498, 7.24, 22.276], [6.891, 1.865, 18.227], [8.693, 4.57, 19.416], [8.497, 5.874, 23.752], [10.248, 4.575, 23.381], [5.0, 1.991, 22.279], [5.0, 5.871, 23.748], [10.244, 5.853, 19.696], [8.46, 1.692, 20.248], [1.483, 2.809, 18.162], [8.388, 8.341, 18.377], [6.746, 9.823, 23.378], [6.75, 4.578, 23.379], [8.827, 5.115, 16.734], [6.814, 0.454, 19.704], [6.746, 8.351, 21.986], [10.385, 6.612, 15.266], [1.497, 1.989, 22.28], [1.62, 6.982, 20.108], [1.496, 8.68, 23.801], [8.496, 0.622, 23.755], [5.086, 8.371, 18.721], [10.088, 0.602, 19.618], [10.246, 9.825, 23.379], [3.249, 3.1, 21.994], [10.248, 3.101, 21.993], [8.495, 8.68, 23.798], [5.001, 3.431, 23.805], [3.506, 6.928, 18.188], [5.228, 2.374, 16.225], [4.97, 6.943, 20.202], [6.565, 4.357, 18.002], [4.994, 0.622, 23.751], [10.248, 8.35, 21.989], [3.248, 8.352, 21.989], [3.301, 1.904, 18.31], [8.497, 7.239, 22.274], [3.272, 5.567, 19.717], [1.267, 8.978, 16.416], [4.997, 7.239, 22.274], [3.249, 4.575, 23.381], [1.446, 1.74, 20.059], [1.498, 5.87, 23.749], [9.637, 10.129, 17.665], [6.782, 5.572, 19.634], [8.266, 7.814, 16.251], [10.169, 0.199, 14.853], [1.71, 8.187, 18.226], [1.441, 4.56, 19.285], [8.498, 3.432, 23.805], [10.25, 7.355, 18.333], [10.245, 5.822, 21.793], [10.452, 4.457, 13.955], [8.498, 1.988, 22.28], [5.06, 1.732, 20.086], [1.497, 3.429, 23.808], [3.24, 0.573, 21.794], [4.711, 6.711, 15.913], [3.248, 5.824, 21.794], [10.243, 0.573, 21.795], [3.203, 0.362, 19.651], [4.997, 8.679, 23.802], [6.745, 0.573, 21.794], [8.323, 3.365, 17.692], [4.996, 9.748, 20.123], [1.495, 0.62, 23.753], [6.749, 5.823, 21.791], [6.75, 3.102, 21.991], [3.246, 9.826, 23.379], [6.19, 1.889, 13.576], [7.949, 8.106, 11.923], [6.717, 7.061, 18.33], [3.443, 5.822, 16.493], [0.858, 3.914, 16.471], [6.661, 9.555, 18.165], [6.486, 1.698, 15.352], [2.654, 5.187, 14.911], [7.979, 2.481, 15.792], [0.328, 10.404, 16.37], [8.366, 9.394, 14.413], [1.74, 6.332, 16.797], [5.778, 8.539, 15.663], [1.007, 5.226, 15.444], [4.906, 4.412, 19.849], [9.983, 2.273, 14.241], [6.555, 10.536, 15.501], [3.662, 4.432, 17.517], [8.559, 9.702, 19.88], [1.31, 1.192, 16.822]]}, "run_times": ["melt and quench of 2 cells with the learned potential PET-MAD, 64 runs (164 atoms): 2,254 to 5,257 s each on 4 vCPUs (AMD EPYC, Intel Xeon).", "r²SCAN relaxation, 126 runs (164 atoms): 85 to 1,202 s each on 16 vCPUs (AMD EPYC, Intel Xeon).", "HSE06 single point, 4 runs (164 atoms): 884 to 1,703 s each on 16 vCPUs (Intel Xeon)."]}